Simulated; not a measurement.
{"formula": "ZrCr2", "space_group": "I4_1/amd", "property": "relaxed structure and ground state", "method": {"name": "PBE0", "program": "dft", "in_general": "The crystal is relaxed with density functional theory in a plane-wave PAW code, using PBE0, a hybrid functional with a quarter of exact exchange, with spin. DFT starts from a learned potential's guess (PET-MAD or PET-OMat) where that lies near the starting structure, and from the starting structure too where the guess goes far. A few collinear magnetic orders are tried wherever a moment survives, and the relaxation keeps the starting symmetry unless such an order lowers it. All this is at 0 K, for perfectly ordered crystals, without zero-point energy, spin–orbit coupling, a Hubbard U or long-range dispersion forces. Here r²SCAN relaxes each crystal first and searches its magnetic orders. PBE0 then relaxes it again on a coarser k-mesh, and its energy is corrected to the usual mesh by the change that r²SCAN shows between the two. In HSE06, where we tested it, that leaves an error of about 2 meV per atom in an insulator, and up to 20 in a metal. Where both functionals give a crystal no moments and a gap of over 0.15 eV, and r²SCAN shows that the coarser mesh displaces its structure, that is corrected in the same way.", "caveats": ["In a magnetic alloy or element, PBE0 has several states of the d orbitals, and one of lower symmetry may lie below this one. In our tests in HSE06 one did in four of eight such metals, by 0.04 to 0.21 eV per atom."]}, "notes": ["In a magnetic alloy or element, PBE0 has several states of the d orbitals, and one of lower symmetry may lie below this one. In our tests in HSE06 one did in four of eight such metals, by 0.04 to 0.21 eV per atom.", "PBE0 began from r²SCAN's result, and ran on a coarser k-mesh. Its energy is corrected to the usual mesh by the change that r²SCAN shows between the two, which in a metal leaves it uncertain by 5 to 20 meV per atom."], "structure": {"origin_choice": 2, "cell": {"a": 5.514, "c": 7.115}, "sites": [["Zr", "4a", 0, 0.75, 0.125], ["Cr", "8d", 0, 0, 0.5]], "relaxed_in": "PBE0", "starting_structure": "a measured one from the Crystallography Open Database", "before_relaxation": {"space_group": "Fd-3m", "origin_choice": 2, "cell": {"a": 7.215}, "sites": [["Zr", "8a", 0.125, 0.125, 0.125], ["Cr", "16d", 0.5, 0.5, 0.5]]}}, "values": {"volume_Å3_per_atom": 18.03, "density_g_per_cm3": 5.99, "formation_energy_eV_per_atom": 0.157, "band_gap_eV": 0.0, "magnetic_order": "antiferromagnetic", "net_spin_moment_μB_per_formula_unit": 0.0, "largest_atomic_spin_moment_μB": 3.42}, "measured": ["Measured at an unlisted temperature, in space group Fd-3m: a = 7.215 Å (Doklady Akademii Nauk SSSR 161, 1378, 1965; COD 1524738). The relaxed volume is 15.2% larger. The relaxed crystal is less symmetric than the measured one: its cell's shape differs by strains of up to 6.1%."], "notes_on_the_results": {"notes": ["Relaxed ZrCr₂: space group I4_1/amd, 6 atoms in the primitive cell, 18.03 Å³ per atom, 5.99 g/cm³", "The crystal began in space group Fd-3m with 6 atoms in the primitive cell, and lost some of that symmetry.", "Neighbours: Zr has 12 Cr (4 at 3.00 and 8 at 3.21 Å) and 4 Zr at 3.28 Å. Cr has 6 Cr (4 at 2.64 and 2 at 2.76 Å) and 6 Zr (2 at 3.00 and 4 at 3.21 Å) [icosahedron].", "Formation energy: 0.157 eV per atom, from hcp Zr (space group P6_3/mmc) and antiferromagnetic bcc Cr (space group Im-3m).", "Magnetism: antiferromagnetic, with no net moment. Spins are opposed in all of the Cr–Cr pairs at 2.64 Å and in none at 2.76 Å. The spins form alternating (001) layers, 1.8 Å apart. The moments within atomic spheres, whose radii are about 0.4 of each atom's shortest bond and so grow with it, are Cr ±3.42 μB. This order is the lowest that a search in r²SCAN found from 17 collinear starts. In r²SCAN itself, the best order with opposed spins lies 90 meV per Cr below parallel spins.", "r²SCAN had relaxed the crystal to 16.70 Å³ per atom.", "Band gap (PBE0): none, so it is a metal."]}, "run_times": {"this_calculation": ["r²SCAN single point, 19 runs: from 5 s (6 atoms, 432 k-points, light settings) to 96 s (12 atoms, 256 k-points, spin-polarised, light settings) on 4 vCPUs (Intel Xeon), summing to 7.9 min.", "r²SCAN single point, 4 runs (spin-polarised): from 8 s (6 atoms, 10×10×10 k-mesh) to 21 s (12 atoms, 490 k-points) on 16 vCPUs, summing to 61 s.", "r²SCAN relaxation (6 atoms, 432 k-points, 5 steps): 7 s on 4 vCPUs (Intel Xeon).", "r²SCAN relaxation, 4 runs (spin-polarised): from 9 s (6 atoms, 7×7×7 k-mesh, 7 steps) to 84 s (12 atoms, 216 k-points, 9 steps) on 16 vCPUs, summing to 2.0 min.", "r²SCAN single point, 8 runs (spin-polarised, light settings): from 11 s (6 atoms, 7×7×7 k-mesh) to 7.4 min (12 atoms, 256 k-points) on 4 vCPUs (Intel Xeon), summing to 12 min.", "PBE0 single point, 2 runs (6 atoms, 5×5×5 k-mesh, spin-polarised): 1.9 to 4.5 min each on 16 vCPUs (AMD EPYC).", "PBE0 relaxation (6 atoms, 5×5×5 k-mesh, spin-polarised, 5 steps): 4.2 min on 16 vCPUs (AMD EPYC).", "Together these used 4.9 vCPU-hours."]}}